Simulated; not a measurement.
{"formula": "Cu2HgSiTe2Se2", "space_group": "C2", "property": "point defect", "of": {"defect": "Li on Hg's site"}, "method": {"name": "r²SCAN+rVV10 supercell at one k-point, searched from several starting structures in PBEsol, corrected for its size, and set against HSE06's band edges", "program": "VASP 6.6.1, with our DFT code for the band edges and the permittivity, and pydefect 0.10.1 for the correction", "known_error": "Twenty-four acceptors' levels were 0.26 eV from measured ones on average, and mostly too deep; formation energies were 0.5 eV off for Schottky and Frenkel pairs, nearly all in halides, and a like calculation of neutral oxygen vacancies was 0.8 eV off."}, "notes": ["Charges from +1 to −1 were calculated, in a supercell of 48 atoms whose images lie 11.0 Å apart. There, at one mean-value k-point, away from Γ, VASP relaxed eight defect structures with PBEsol, and then, with r²SCAN+rVV10, the best at each charge that the defect held. A relaxation stops, often at its first step in the second functional, once it is predicted to gain under 4 meV more in the first or 8 meV in the second, and that gain is counted. One that runs out of steps may have up to 50 meV left. The size correction (after Kumagai and Oba) uses a static permittivity of 12.4 to 15.8 by axis, from our DFT code's perturbation theory with r²SCAN. That functional gives this crystal a direct gap of only 0.25 eV, so the permittivity is a rough one, from a coarse k-mesh that avoids the points of high symmetry.", "Only the nearest neighbours are listed, so longer bonds may be left out.", "The remaining notes are on the crystal's structure and ground state.", "r²SCAN+rVV10 puts Cu's and Ag's filled d levels too high, so such a compound's gap is typically 0.6 to 1.1 eV too narrow, and can close."], "caution": "Some of these results are doubtful; see the notes after them.", "structure": {"cell": {"a": 12.661, "b": 5.932, "c": 5.909, "beta": 116.7}, "sites": [["Cu", "4c", 0.2499, 0, 0.2774], ["Hg", "2a", 0, 0.507, 0], ["Si", "2b", 0, 0.0332, 0.5], ["Te", "4c", 0.1391, 0.7859, 0.8607], ["Se", "4c", 0.1297, 0.2366, 0.4011]], "relaxed_in": "r²SCAN+rVV10", "starting_structure": "a calculated one from the Open Quantum Materials Database"}, "values": {"host_band_gap_eV": 0.84, "stable_charges": [0, -1], "transition_levels": [{"charges": "0/-1", "above_valence_band_eV": 0.02, "below_conduction_band_eV": 0.82, "kind": "shallow acceptor"}], "formation_energy_with_fermi_level_at_valence_band_top_eV": {"0": 0.49, "-1": 0.51}, "formation_energy_with_fermi_level_in_mid_gap_eV": 0.09, "growth_for_these_energies": {"favours_the_defect": "most", "chemical_potentials_from_elements_at_0_K_eV": {"Li": -1.94, "Hg": -0.18}, "in_equilibrium_with": ["the phases into which the crystal would decompose, in its place", "solid Cu₄Si from our own calculations", "solid Cu₇Te₄ from OQMD", "solid HgTe from the Materials Project", "solid SiSe₂ (structure by analogy)", "solid Cu₅Si₂Se₇ (structure by analogy)", "solid Li₄SiSe₄ from our own calculations"]}}, "ground_state": {"method": "r²SCAN+rVV10", "program": "our DFT code", "energy_above_hull_meV_per_atom": 31, "magnetic_order": "none"}, "notes_on_the_results": {"notes": ["Aligned by the mean electrostatic potential, HSE06's valence-band top lies 0.46 eV below r²SCAN+rVV10's, and its conduction-band bottom 0.15 eV above r²SCAN+rVV10's, whose gap is 0.23 eV with the supercell's settings. These values leave out spin–orbit coupling, which narrows the ground state's gap by 0.06 eV. Unless it is said below, a deep level stays put while those edges move, so its depth changes by that edge's shift.", "The level (0/−1) is shallow: no deeper state of its hole was found by a search that began in PBEsol, and a hydrogen-like model with a calculated band mass of 0.32 free-electron masses binds it by roughly 0.02 eV.", "At a charge of −1, it has 2 Se at 2.57 Å and 2 Te at 2.76 Å, where Hg had 2 Se at 2.72 Å and 2 Te at 2.80 Å.", "These energies put the crystal 31 meV per atom above its competing phases of other formulas, so it is taken as level with them, which narrows the chemical potentials' range or fixes them.", "With the Fermi level less than 0.33 eV below the conduction-band bottom its energy is below zero, so it would form until it had pushed the Fermi level back."]}, "run_times": {"this_property": ["Our DFT code, r²SCAN single point, 2 runs (8 atoms): 9 s (48 k-points) and 23 s (200 k-points) on 4 vCPUs (AMD EPYC).", "Our DFT code, r²SCAN single point with band energies (8 atoms, 135 k-points, bands at 172 k-points): 20 s on 16 vCPUs (AMD EPYC).", "Our DFT code, r²SCAN single point with band energies (8 atoms, 135 k-points, bands at 5 k-points): 14 s on 4 vCPUs (AMD EPYC).", "Our DFT code, HSE06 single point with band energies, 2 runs (8 atoms, 75 k-points): 95 s (bands at 1 k-point) and 2.4 min (bands at 5 k-points) on 16 vCPUs (AMD EPYC).", "Our DFT code, HSE06 single point (8 atoms, 75 k-points): 59 s on 16 vCPUs (AMD EPYC).", "Our DFT code, r²SCAN single point with band energies (8 atoms, 5×5×5 k-mesh, bands at 4 k-points): 13 s on 4 vCPUs (AMD EPYC 9R45).", "Our DFT code, r²SCAN DFPT permittivity and Born charges with their ground state (8 atoms, 50 k-points): 7.2 min on 4 vCPUs (AMD EPYC 9R45).", "Our DFT code, r²SCAN DFPT Γ-point phonons with their ground state (8 atoms, 50 k-points): 57 min on 4 vCPUs (Intel Xeon 6975P-C).", "pydefect, finite-size charge corrections, 7 runs: 2 s each on 4 vCPUs (AMD EPYC), summing to 14 s.", "Its runs, timed or not, include those on the perfect crystal, and any on an element, but not those behind its hull of competing phases."]}}